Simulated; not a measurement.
{"formula": "MgAlF5", "space_group": "C2/c", "property": "spin–orbit splittings at the band edges", "method": {"name": "r²SCAN with spin–orbit coupling", "program": "dft", "known_error": "In our tests on 11 semiconductors with no atom heavier than tellurium, r²SCAN's split-off energies were typically 5% under the measured ones (in Carrier and Wei, arXiv:cond-mat/0403409), while its gaps are usually too narrow, and its spin splittings have had only one test against measurement (Sakano et al., arXiv:1205.3005)."}, "notes": ["The bands, and so the gap, were made self-consistent with spin–orbit coupling, with no atom moved.", "The crystal has an inversion, which with time reversal keeps every level twofold, so no band's spins are split.", "The remaining notes are on the crystal's structure and ground state.", "The gap of a halide in r²SCAN is typically 25 to 35% too narrow, by our tests."], "values": {"r²SCAN_gap_without_the_coupling_eV": 8.09, "r²SCAN_gap_with_the_coupling_eV": 8.09, "valence_top_at": "Γ", "conduction_bottom_at": "Γ", "valence_spin_splitting_meV": 0, "valence_spin_splitting_coefficient_α_eV_Å": 0, "conduction_spin_splitting_meV": 0, "conduction_spin_splitting_coefficient_α_eV_Å": 0}, "structure": {"cell": {"a": 8.145, "b": 5.945, "c": 7.04, "beta": 115.81}, "sites": [["Mg", "4e", 0, 0.4695, 0.25], ["Al", "4a", 0, 0, 0], ["F", "4e", 0, 0.0863, 0.25], ["F", "8f", 0.0193, 0.296, 0.9636], ["F", "8f", 0.2399, 0.0325, 0.6273]], "relaxed_in": "r²SCAN", "starting_structure": "a calculated one from the Open Quantum Materials Database"}, "ground_state": {"method": "r²SCAN", "program": "dft", "energy_above_hull_meV_per_atom": 38, "magnetic_order": "none"}, "notes_on_the_results": {"notes": ["Without the coupling, neither edge is a threefold level that lies clear of the other bands, so no split-off energy is given."]}, "run_times": {"this_property": ["r²SCAN+SOC single point with band energies (14 atoms, 60 k-points, with a search for the band edges over many further k-points): 12 s on 16 vCPUs (AMD EPYC)."]}}